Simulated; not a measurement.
{"material": "amorphous Mg₀.₇Ba₀.₃O₁ on GaN", "family": "amorphous insulators on GaN and silicon carbide", "design": {"channel": "GaN", "host": "Mg", "guest": "Ba", "share": 0.3, "nitrogen": 0}, "what": "one cell of amorphous Mg₀.₇Ba₀.₃O₁", "formula": "Ba17Mg40O57", "method": "Quenched from the melt with the learned potential PET-MAD, which also gave the vibrations, and relaxed with its cell in r²SCAN (our DFT code). The gap with vibrations is from one snapshot, so its difference from the gap at rest is noisy. A gap is at Γ. It passes over one filled level for every 20 anions, and up to as many empty ones that are spread over fewer than ten atoms. The optical permittivity is from r²SCAN in VASP.", "check_against_measurements": {"summary": "Barriers for holes were compared with 18 photoemission values from three groups, mostly of simple oxides on GaN. A change of insulator within one group's values was 0.63 eV off, against 1.03 eV for predicting no change, but among the metal oxides alone it was hardly better than predicting no change. Barriers for electrons failed the same check (1.6 eV off, no better than no change), and oxynitrides, the interface's own dipole and the other properties are unchecked.", "properties": {"barrier for holes": {"bar": "missed, with an error in a change of 0.63 eV, where 0.5 was allowed and predicting no change gives 1.03", "least_change_taken_as_resolved": "0.65 eV"}}, "failed": {"barrier for electrons": "an error in a change of 1.63 eV, against a bar of 0.50 and 1.60 for predicting no change"}}, "known_limit": "Against 12 measured cases on GaN and SiC, ten of this method's conduction edges were within about 0.8 eV, as often high as low. MgO's was about 3 eV too low, and that of an oxide of Al and Ti 1.5 eV too high. So a change in the barrier for electrons between insulators was no better than predicting none.", "caveats": ["By our own rule, a cell is partly crystallised if its cations' strongest Bragg peak is over half a perfect crystal's. Glassy ones have 0.15 to 0.4 of it, and some lie between.", "The hybrid's gaps of these glasses can miss those of real films by about 2 eV either way. Silica's is 9.9 eV against a measured 8.9 (Afanas'ev and Stesmans, 2000), and MgO's barriers on GaN are 2.3 eV for holes and 0.1 for electrons, against a measured 1.2 and 2.8 (Supardan and colleagues, 2019)."], "quench_ps": 13.8, "partly_crystallised": false, "density_g_cm3": 3.866, "optical_permittivity_zz": 3.1, "gap_ev": {"r2scan": 2.994, "hse06": 3.92, "dielectric_dependent_pbe0": 5.265, "dielectric_dependent_pbe0_with_vibrations": 4.887}, "cations": {"Ba": {"anions_around": 5.412, "median_bond_angstrom": 2.721}, "Mg": {"anions_around": 4.2, "median_bond_angstrom": 1.994}}, "largest_force_left_ev_angstrom": 0.026, "structure_from_learned_potential": {"lattice_angstrom": [[12.185, 0.0, 0.0], [0.0, 12.185, 0.0], [0.0, 0.0, 12.185]], "sites_fractional": [["O", 0.0584, 0.033, 0.0294], ["Ba", 0.8721, 0.4268, 0.6804], ["O", 0.3902, 0.3843, 0.8563], ["O", 0.4727, 0.1185, 0.9376], ["Mg", 0.4364, 0.1786, 0.0845], ["O", 0.7413, 0.692, 0.1073], ["Mg", 0.0761, 0.7975, 0.2723], ["Mg", 0.9399, 0.7504, 0.5517], ["Mg", 0.3278, 0.0398, 0.9405], ["Mg", 0.5717, 0.3722, 0.5225], ["O", 0.1798, 0.489, 0.7552], ["Mg", 0.5322, 0.0042, 0.8322], ["O", 0.2348, 0.332, 0.3047], ["Mg", 0.2544, 0.1818, 0.2458], ["O", 0.1571, 0.6755, 0.1876], ["Mg", 0.2709, 0.6213, 0.7955], ["Ba", 0.97, 0.6791, 0.8074], ["Mg", 0.6596, 0.1888, 0.6008], ["O", 0.2894, 0.1171, 0.0974], ["Mg", 0.2578, 0.9565, 0.3967], ["O", 0.578, 0.3106, 0.67], ["O", 0.0376, 0.2973, 0.6869], ["Mg", 0.2933, 0.3481, 0.4522], ["Mg", 0.7455, 0.5413, 0.4238], ["O", 0.2004, 0.4696, 0.5106], ["Mg", 0.5025, 0.7866, 0.3908], ["Mg", 0.4285, 0.5678, 0.9715], ["O", 0.7553, 0.6976, 0.7341], ["Mg", 0.8928, 0.7296, 0.0565], ["O", 0.6119, 0.0729, 0.7034], ["Mg", 0.7278, 0.4267, 0.9908], ["Mg", 0.992, 0.4383, 0.9985], ["O", 0.5859, 0.8225, 0.259], ["O", 0.2061, 0.1347, 0.8683], ["O", 0.4665, 0.6511, 0.0999], ["O", 0.2835, 0.899, 0.0212], ["O", 0.9087, 0.5853, 0.2843], ["Ba", 0.5124, 0.5063, 0.7294], ["Mg", 0.1587, 0.6627, 0.0147], ["O", 0.9989, 0.6061, 0.0202], ["Mg", 0.0599, 0.9305, 0.5484], ["Mg", 0.0315, 0.5784, 0.1799], ["Mg", 0.5915, 0.6809, 0.1865], ["O", 0.6435, 0.921, 0.9038], ["Ba", 0.8942, 0.2121, 0.089], ["Ba", 0.3823, 0.8396, 0.6219], ["Mg", 0.1532, 0.5765, 0.6174], ["O", 0.1004, 0.3216, 0.9526], ["O", 0.4173, 0.6755, 0.8484], ["Mg", 0.8157, 0.2765, 0.4448], ["O", 0.5857, 0.4964, 0.9363], ["Ba", 0.7977, 0.9272, 0.763], ["O", 0.4022, 0.9013, 0.4058], ["O", 0.8609, 0.4092, 0.9015], ["Mg", 0.1542, 0.1799, 0.0264], ["Ba", 0.6081, 0.3221, 0.2225], ["O", 0.8281, 0.0316, 0.146], ["O", 0.648, 0.5726, 0.3012], ["O", 0.6447, 0.5157, 0.542], ["Ba", 0.7337, 0.2051, 0.8342], ["Ba", 0.3497, 0.7959, 0.1979], ["O", 0.8596, 0.433, 0.4373], ["Ba", 0.0975, 0.9503, 0.8359], ["Mg", 0.9499, 0.5665, 0.4435], ["O", 0.0032, 0.6061, 0.5891], ["O", 0.0228, 0.4202, 0.1682], ["O", 0.9138, 0.2575, 0.3109], ["Mg", 0.5116, 0.3506, 0.9626], ["Mg", 0.1862, 0.9862, 0.1168], ["O", 0.4358, 0.4409, 0.4651], ["Mg", 0.933, 0.9411, 0.0626], ["O", 0.2663, 0.2537, 0.5823], ["Mg", 0.9563, 0.166, 0.6397], ["Ba", 0.6316, 0.982, 0.1042], ["O", 0.7852, 0.4219, 0.1465], ["Mg", 0.0672, 0.2217, 0.8263], ["Mg", 0.5339, 0.5781, 0.43], ["O", 0.6587, 0.2816, 0.0022], ["O", 0.4034, 0.6507, 0.3676], ["Mg", 0.195, 0.1217, 0.5267], ["O", 0.294, 0.6493, 0.6286], ["Ba", 0.6393, 0.7151, 0.9105], ["Ba", 0.7982, 0.8066, 0.3133], ["O", 0.2803, 0.1145, 0.3861], ["Ba", 0.3198, 0.4931, 0.1995], ["O", 0.1012, 0.1777, 0.1887], ["Ba", 0.9883, 0.0534, 0.3139], ["O", 0.9036, 0.8367, 0.9373], ["O", 0.2646, 0.5434, 0.9883], ["O", 0.8156, 0.2275, 0.6001], ["O", 0.524, 0.1291, 0.2077], ["Mg", 0.1701, 0.3669, 0.6411], ["O", 0.6474, 0.2511, 0.4445], ["O", 0.1751, 0.9226, 0.2637], ["Mg", 0.3266, 0.572, 0.488], ["O", 0.2158, 0.9591, 0.5527], ["O", 0.9528, 0.8219, 0.1731], ["O", 0.4384, 0.3399, 0.1046], ["O", 0.0324, 0.0885, 0.5232], ["Mg", 0.3328, 0.8102, 0.8976], ["O", 0.5635, 0.7256, 0.521], ["O", 0.0045, 0.8308, 0.4234], ["Ba", 0.4906, 0.0858, 0.3961], ["O", 0.1826, 0.737, 0.8685], ["O", 0.8166, 0.6735, 0.482], ["Ba", 0.3952, 0.2045, 0.7433], ["O", 0.9415, 0.1146, 0.7962], ["Mg", 0.0821, 0.3111, 0.2653], ["O", 0.9788, 0.8534, 0.6649], ["Mg", 0.6941, 0.6733, 0.5908], ["Mg", 0.8923, 0.4118, 0.2691], ["Mg", 0.2328, 0.4133, 0.8968], ["Mg", 0.7729, 0.5683, 0.195], ["O", 0.3831, 0.9403, 0.8135]]}, "structure_after_r2scan": {"lattice_angstrom": [[11.97, -0.302, 0.046], [-0.302, 12.577, 0.155], [0.046, 0.155, 12.047]], "sites_fractional": [["O", 0.0697, 0.0298, 0.0314], ["Ba", 0.8631, 0.4069, 0.6895], ["O", 0.3764, 0.3762, 0.8529], ["O", 0.4884, 0.106, 0.9285], ["Mg", 0.463, 0.1759, 0.0745], ["O", 0.7426, 0.6885, 0.1079], ["Mg", 0.0781, 0.8, 0.2675], ["Mg", 0.9505, 0.7494, 0.5435], ["Mg", 0.3349, 0.0388, 0.9413], ["Mg", 0.5741, 0.3757, 0.5333], ["O", 0.1713, 0.4892, 0.7602], ["Mg", 0.5265, 0.9952, 0.8178], ["O", 0.2343, 0.3386, 0.3124], ["Mg", 0.2788, 0.2078, 0.2296], ["O", 0.156, 0.6767, 0.1854], ["Mg", 0.2689, 0.6224, 0.8023], ["Ba", 0.9626, 0.6821, 0.7996], ["Mg", 0.6592, 0.1933, 0.6039], ["O", 0.3042, 0.1138, 0.0897], ["Mg", 0.268, 0.9662, 0.3906], ["O", 0.5953, 0.3141, 0.6847], ["O", 0.0326, 0.2941, 0.6907], ["Mg", 0.2928, 0.3568, 0.4579], ["Mg", 0.7502, 0.5366, 0.4244], ["O", 0.1968, 0.4715, 0.5139], ["Mg", 0.5047, 0.7843, 0.3958], ["Mg", 0.4266, 0.5905, 0.9766], ["O", 0.7522, 0.6791, 0.7413], ["Mg", 0.8968, 0.73, 0.0537], ["O", 0.5925, 0.0734, 0.6871], ["Mg", 0.709, 0.4224, 0.9977], ["Mg", 0.9869, 0.4357, 0.9971], ["O", 0.5906, 0.8175, 0.2597], ["O", 0.2127, 0.1368, 0.8649], ["O", 0.4588, 0.6544, 0.1118], ["O", 0.2924, 0.8977, 0.0227], ["O", 0.9074, 0.5791, 0.2848], ["Ba", 0.5118, 0.5077, 0.7369], ["Mg", 0.1574, 0.6615, 0.0121], ["O", 0.9935, 0.6037, 0.0181], ["Mg", 0.0617, 0.9373, 0.5414], ["Mg", 0.0287, 0.5763, 0.1782], ["Mg", 0.5912, 0.6785, 0.1924], ["O", 0.6447, 0.9266, 0.893], ["Ba", 0.8995, 0.2147, 0.0881], ["Ba", 0.3758, 0.8395, 0.6197], ["Mg", 0.1523, 0.5728, 0.6222], ["O", 0.0921, 0.3137, 0.9523], ["O", 0.4195, 0.6883, 0.8495], ["Mg", 0.8178, 0.2741, 0.4426], ["O", 0.5674, 0.506, 0.951], ["Ba", 0.8083, 0.941, 0.7551], ["O", 0.4072, 0.8982, 0.4055], ["O", 0.846, 0.3919, 0.9143], ["Mg", 0.1644, 0.1756, 0.0236], ["Ba", 0.5904, 0.3286, 0.237], ["O", 0.8318, 0.0298, 0.1345], ["O", 0.647, 0.57, 0.3044], ["O", 0.6483, 0.5162, 0.5477], ["Ba", 0.6839, 0.1969, 0.8573], ["Ba", 0.3514, 0.7975, 0.2034], ["O", 0.86, 0.4285, 0.4394], ["Ba", 0.1073, 0.9496, 0.8305], ["Mg", 0.9553, 0.561, 0.4462], ["O", 0.0074, 0.6112, 0.5882], ["O", 0.0251, 0.4228, 0.1673], ["O", 0.9151, 0.2582, 0.3075], ["Mg", 0.4747, 0.3714, 0.9811], ["Mg", 0.1999, 0.9859, 0.1163], ["O", 0.4366, 0.4459, 0.4802], ["Mg", 0.9353, 0.9408, 0.055], ["O", 0.2597, 0.2578, 0.5826], ["Mg", 0.9614, 0.163, 0.6324], ["Ba", 0.6312, 0.9722, 0.1038], ["O", 0.7729, 0.4194, 0.1528], ["Mg", 0.0679, 0.2118, 0.8253], ["Mg", 0.5379, 0.5798, 0.4358], ["O", 0.61, 0.2919, 0.0126], ["O", 0.4054, 0.6485, 0.371], ["Mg", 0.2018, 0.1281, 0.5125], ["O", 0.2969, 0.6474, 0.6334], ["Ba", 0.6466, 0.7256, 0.9096], ["Ba", 0.8018, 0.7991, 0.3128], ["O", 0.2983, 0.1218, 0.373], ["Ba", 0.3096, 0.5023, 0.2062], ["O", 0.1133, 0.189, 0.1818], ["Ba", 0.9978, 0.0524, 0.3003], ["O", 0.9026, 0.8364, 0.9313], ["O", 0.2628, 0.5456, 0.9819], ["O", 0.8186, 0.2172, 0.5947], ["O", 0.5478, 0.1276, 0.2031], ["Mg", 0.1669, 0.3678, 0.6448], ["O", 0.6416, 0.2604, 0.4492], ["O", 0.1825, 0.9224, 0.2626], ["Mg", 0.3294, 0.572, 0.496], ["O", 0.2213, 0.9706, 0.5479], ["O", 0.9557, 0.8236, 0.1673], ["O", 0.4046, 0.3219, 0.1252], ["O", 0.0355, 0.0902, 0.5121], ["Mg", 0.3317, 0.8144, 0.8959], ["O", 0.5703, 0.7221, 0.5237], ["O", 0.008, 0.838, 0.4168], ["Ba", 0.5059, 0.0817, 0.3956], ["O", 0.1827, 0.7372, 0.8673], ["O", 0.8238, 0.668, 0.4795], ["Ba", 0.3879, 0.2031, 0.7409], ["O", 0.9538, 0.0963, 0.7859], ["Mg", 0.083, 0.3106, 0.2644], ["O", 0.9799, 0.8523, 0.6585], ["Mg", 0.701, 0.6665, 0.5922], ["Mg", 0.8909, 0.4095, 0.2688], ["Mg", 0.2241, 0.4131, 0.8973], ["Mg", 0.7703, 0.5641, 0.1932], ["O", 0.3705, 0.9428, 0.8056]]}, "run_times": ["r²SCAN and HSE06 on the channel's crystal in our DFT code (4 atoms): 11 s on 16 vCPUs (Intel Xeon).", "melt, quench and vibrations of the glass with PET-MAD, 6 runs (114 atoms): 1,290 to 1,494 s each on 4 vCPUs (Intel Xeon).", "r²SCAN relaxation of the glass in our DFT code, 6 runs (114 atoms): 246 to 1,101 s each on 16 vCPUs (Intel Xeon).", "levels of the glass in our DFT code, once with HSE06 and twice with dielectric-dependent PBE0, 6 runs (114 atoms): 448 to 761 s each on 16 vCPUs (Intel Xeon).", "melt and quench of the insulator on the channel with PET-MAD, 10 runs (297 atoms): 540 to 1,644 s each on 16 vCPUs (AMD EPYC, Intel Xeon).", "r²SCAN relaxation of the stack in our DFT code, 10 runs (387 atoms): 394 to 1,120 s each on 16 vCPUs (Intel Xeon)."]}